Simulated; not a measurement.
{"material": "amorphous In₅₉Zn₃₀Ga₁₁ oxide", "family": "amorphous oxide semiconductors", "design": {"base": "In", "second": "Zn", "second_percent": 30, "third": "Ga", "third_percent": 11, "fourth": null, "fourth_percent": 0}, "nominal_atomic_percent": {"Ga": 4.68, "In": 25.11, "O": 57.45, "Zn": 12.77}, "method": "One cell of this glass, which learned potentials quenched from the melt and DFT then relaxed. One cell's values scatter about the glass's. Springs kept the hot anions from pairing. So fast a quench leaves more disorder than a real glass has, and the composition may really crystallise or unmix. VASP then calculated the cells in r²SCAN+rVV10 at one k-point, without spin. A cell counts as relaxed if no force is over 0.15 eV/Å. A learned potential proposes how the ions follow a strain or a field, and directions in which it slides are pinned. That can leave one cell's modulus a fifth too high. The moduli are Voigt's averages, an upper bound. Neighbours are counted within 1.32 times the cation's usual distance to its three nearest anions, and their means are over the cations. The mean bond length averages each kind of bond's median. The formation energy is from the elements' crystals and molecules, whose runs had their own cutoff and k-meshes, with no correction. The electrons' responses are plain r²SCAN's. The spectrum is of independent electrons on a finer mesh, with the empty bands raised by HSE06's shift. Tauc's line is fitted where α is 30,000 to 200,000 per cm, and no gap is given where it ends well below the cells' lowest transitions. The index is at 633 nm, from ε∞ in a finite field, with that spectrum's dispersion.", "check_against_measurements": {"summary": "Against measurements on dense films and bulk glasses of oxides and oxynitrides, this method's mean error, and its root-mean-square error in a change, were: density 1% low and 5% (45 cases); Young's modulus 18% low and 21% (29 cases); index 1% high and 3% (34 cases); dielectric constant κ 3% low and 37% (76 cases); Tauc gap 13% low and 23% (31 cases, and 1 with no value). Over amorphous materials of all sorts, they were 1% high and 2% for 50 bond lengths, and 1% high and 13% for 53 coordination numbers. No formation energy or thermal conductivity was compared.", "properties": {"density": {"bar": "met", "least_change_taken_as_resolved": "12%"}, "Young's modulus": {"bar": "missed, with an error in a change of 21% (23% among films), against a bar of 11% and 64% for predicting no change", "least_change_taken_as_resolved": "26%"}, "refractive index": {"bar": "missed, with an error in a change of 4.1% among films, against a bar of 3.5% and 19% for predicting no change", "least_change_taken_as_resolved": "7%"}, "dielectric constant κ": {"bar": "missed, with an error in a change of 37% (45% among films), against a bar of 15% and 90% for predicting no change", "least_change_taken_as_resolved": "57%"}, "mean bond length": {"bar": "missed, with an error in a change of 2.7% among films, against a bar of 2% and 22% for predicting no change", "least_change_taken_as_resolved": "4%"}, "mean coordination number": {"bar": "missed, with an error in a change of 13% (15% among films), against a bar of 10% and 69% for predicting no change", "least_change_taken_as_resolved": "17%"}}}, "atoms_in_the_cell": {"Ga": 4, "In": 26, "O": 58, "Zn": 13}, "density_g_per_cm3": 6.678, "youngs_modulus_gpa": 123.071, "mean_coordination": 5.209, "mean_bond_length_angstrom": 2.105, "formation_energy_ev_per_atom": -1.777, "bulk_modulus_gpa": 129.308, "shear_modulus_gpa": 45.875, "failures": [], "structure_from_the_learned_potential": {"cubic_cell_side_angstrom": 10.81, "positions_angstrom": {"Ga": [[7.715, 6.075, 10.541], [4.935, 0.299, 5.571], [10.091, 0.376, 5.915], [8.971, 2.608, 7.861]], "In": [[7.846, 6.405, 3.765], [8.425, 0.728, 10.788], [4.877, 6.118, 0.894], [3.713, 2.977, 2.122], [4.332, 3.003, 7.164], [6.023, 0.721, 2.432], [10.718, 3.936, 1.313], [7.447, 5.393, 7.042], [0.075, 9.288, 3.068], [2.674, 8.33, 5.602], [2.446, 8.954, 0.66], [2.54, 4.274, 10.271], [10.333, 7.584, 6.288], [0.116, 9.901, 8.686], [10.411, 7.0, 0.799], [3.152, 10.544, 7.917], [1.663, 1.984, 5.25], [2.087, 7.273, 8.804], [2.029, 6.15, 3.204], [5.298, 8.373, 3.089], [9.997, 4.22, 4.826], [4.05, 1.049, 10.38], [7.515, 3.544, 1.634], [6.932, 3.051, 4.734], [1.997, 5.148, 6.632], [6.85, 0.586, 7.954]], "O": [[6.08, 7.135, 10.186], [9.34, 2.369, 1.393], [6.329, 6.608, 2.362], [8.335, 4.143, 3.521], [1.599, 2.819, 0.733], [0.676, 5.372, 10.631], [9.007, 5.247, 0.947], [9.497, 8.725, 7.779], [7.192, 10.058, 9.573], [3.502, 4.169, 5.53], [10.27, 0.481, 10.0], [1.7, 8.981, 7.545], [1.217, 6.804, 5.182], [8.445, 5.55, 8.887], [5.642, 4.467, 8.063], [6.428, 9.571, 1.614], [4.109, 8.059, 1.395], [0.688, 3.626, 6.075], [5.812, 1.964, 6.051], [3.434, 6.723, 7.192], [4.772, 10.434, 3.853], [3.887, 9.67, 9.909], [9.344, 10.355, 1.91], [9.77, 9.546, 5.044], [8.664, 7.771, 10.691], [6.477, 4.711, 0.26], [2.528, 3.644, 8.228], [5.755, 2.957, 2.911], [6.876, 8.255, 4.524], [3.332, 1.17, 6.276], [0.748, 0.689, 7.009], [1.436, 10.475, 1.631], [4.24, 9.448, 6.434], [4.063, 0.843, 1.579], [9.34, 7.648, 2.698], [3.322, 5.037, 1.902], [4.858, 1.198, 8.475], [6.774, 1.674, 0.719], [4.284, 3.137, 10.71], [6.443, 5.202, 5.163], [8.86, 0.881, 7.172], [3.8, 7.122, 4.173], [10.382, 3.196, 8.817], [0.894, 8.38, 10.148], [6.63, 7.295, 7.601], [6.591, 10.303, 6.234], [10.429, 1.588, 4.529], [3.488, 6.14, 9.932], [7.601, 0.975, 3.875], [7.583, 2.259, 9.06], [8.441, 3.573, 6.356], [1.203, 7.667, 2.02], [2.102, 0.847, 9.415], [1.786, 9.712, 4.273], [2.564, 1.972, 3.474], [9.08, 6.123, 5.527], [0.54, 6.233, 7.791], [0.465, 4.728, 3.17]], "Zn": [[2.829, 0.093, 3.075], [6.074, 3.381, 9.697], [10.31, 5.106, 9.007], [1.112, 2.202, 8.308], [7.825, 9.982, 4.721], [9.359, 1.193, 2.967], [0.93, 1.027, 0.341], [5.645, 9.03, 10.645], [5.972, 8.448, 6.299], [4.634, 5.596, 5.0], [7.911, 8.321, 8.84], [8.173, 8.783, 1.573], [5.019, 6.351, 8.53]]}}, "structure_relaxed_by_dft": {"cubic_cell_side_angstrom": 10.783, "positions_angstrom": {"Ga": [[7.693, 6.061, 10.512], [4.927, 0.293, 5.564], [10.068, 0.37, 5.898], [8.955, 2.608, 7.854]], "In": [[7.829, 6.39, 3.754], [8.398, 0.707, 10.778], [4.863, 6.105, 0.883], [3.699, 2.973, 2.115], [4.324, 2.995, 7.142], [5.997, 0.724, 2.431], [10.694, 3.927, 1.303], [7.44, 5.381, 7.012], [0.069, 9.262, 3.058], [2.669, 8.307, 5.583], [2.436, 8.939, 0.659], [2.536, 4.266, 10.245], [10.311, 7.577, 6.264], [0.101, 9.876, 8.67], [10.393, 6.992, 0.791], [3.123, 10.511, 7.888], [1.662, 1.973, 5.239], [2.092, 7.268, 8.778], [2.032, 6.135, 3.198], [5.282, 8.352, 3.079], [9.976, 4.207, 4.811], [4.034, 1.049, 10.349], [7.496, 3.538, 1.624], [6.913, 3.046, 4.718], [1.983, 5.134, 6.609], [6.838, 0.585, 7.933]], "O": [[6.065, 7.129, 10.158], [9.328, 2.356, 1.374], [6.322, 6.592, 2.345], [8.319, 4.134, 3.506], [1.609, 2.813, 0.744], [0.688, 5.369, 10.608], [8.984, 5.23, 0.946], [9.463, 8.7, 7.757], [7.168, 10.033, 9.557], [3.483, 4.154, 5.507], [10.234, 0.493, 9.965], [1.673, 8.946, 7.506], [1.212, 6.777, 5.158], [8.426, 5.53, 8.858], [5.634, 4.456, 8.027], [6.4, 9.554, 1.612], [4.085, 8.032, 1.399], [0.68, 3.607, 6.072], [5.806, 1.958, 6.04], [3.433, 6.701, 7.146], [4.757, 10.4, 3.843], [3.857, 9.617, 9.859], [9.318, 10.326, 1.877], [9.751, 9.508, 5.026], [8.652, 7.757, 10.664], [6.448, 4.702, 0.262], [2.528, 3.637, 8.205], [5.732, 2.944, 2.91], [6.859, 8.228, 4.508], [3.321, 1.17, 6.268], [0.759, 0.681, 6.996], [1.41, 10.444, 1.64], [4.229, 9.418, 6.427], [4.044, 0.819, 1.568], [9.321, 7.629, 2.691], [3.304, 5.029, 1.884], [4.849, 1.19, 8.454], [6.751, 1.674, 0.723], [4.273, 3.131, 10.686], [6.429, 5.193, 5.145], [8.841, 0.875, 7.161], [3.794, 7.116, 4.159], [10.368, 3.194, 8.822], [0.883, 8.362, 10.123], [6.618, 7.263, 7.58], [6.587, 10.264, 6.225], [10.409, 1.583, 4.509], [3.48, 6.131, 9.899], [7.582, 0.976, 3.866], [7.564, 2.253, 9.048], [8.427, 3.562, 6.335], [1.207, 7.652, 2.017], [2.092, 0.838, 9.405], [1.766, 9.696, 4.281], [2.579, 1.961, 3.477], [9.062, 6.108, 5.517], [0.547, 6.227, 7.767], [0.466, 4.72, 3.16]], "Zn": [[2.818, 0.082, 3.063], [6.052, 3.369, 9.671], [10.294, 5.108, 8.984], [1.113, 2.195, 8.294], [7.807, 9.955, 4.703], [9.341, 1.189, 2.949], [0.901, 1.033, 0.363], [5.627, 9.02, 10.603], [5.958, 8.415, 6.283], [4.619, 5.612, 5.036], [7.883, 8.292, 8.82], [8.133, 8.752, 1.571], [5.006, 6.337, 8.501]]}}, "run_times": ["melt and quench on the learned potential PET-MAD-S 1.6 (with VASP's single points, to correct its pressure), 6 runs (99 to 101 atoms): 2,450 to 5,186 s each on 16 vCPUs (AMD EPYC).", "r²SCAN+rVV10 relaxation in VASP, 6 runs (99 to 101 atoms): 1,041 to 5,382 s each on 16 vCPUs (AMD EPYC).", "r²SCAN response to a field in VASP, 4 runs (99 to 101 atoms): 1,969 to 5,386 s each on 16 vCPUs (AMD EPYC, Intel Xeon).", "r²SCAN+rVV10 force constants in VASP, 4 runs (99 to 101 atoms): 1,632 to 2,120 s each on 16 vCPUs (AMD EPYC).", "r²SCAN+rVV10 elastic constants in VASP, 6 runs (99 to 101 atoms): 2,479 to 4,650 s each on 16 vCPUs (AMD EPYC, Intel Xeon).", "HSE06 levels in VASP, 4 runs (99 to 101 atoms): 275 to 428 s each on 16 vCPUs (AMD EPYC).", "r²SCAN optical spectrum in VASP, 4 runs (99 to 101 atoms): 1,864 to 4,171 s each on 16 vCPUs (AMD EPYC)."]}